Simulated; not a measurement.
{"title": "A matched pair for the selective deposition of TiN: TiI₄, with SiMe₃(NMe₂) as the inhibitor, on Cu(111) and on SiO₂", "precursor": "TiI₄ [titanium tetraiodide]", "inhibitor": "SiMe₃(NMe₂) [(dimethylamino)trimethylsilane]", "co-reactant": "NH₃ [ammonia]", "series": ["Selective deposition: TiI₄ [titanium tetraiodide], after SiMe₃(NMe₂) [(dimethylamino)trimethylsilane], on two surfaces. The first is each member in turn, and the second is amorphous SiO₂ with 4.1 OH per nm²", "Selective deposition: each precursor, after SiMe₃(NMe₂) [(dimethylamino)trimethylsilane], on two surfaces. The first is bare Cu(111), and the second is amorphous SiO₂ with 4.1 OH per nm²"], "method": "Plane-wave PAW DFT, on periodic slabs. Learned potentials quenched any glass and proposed the poses and paths, and r²SCAN+rVV10 refined the lowest, so it gives the structures, bond lengths and charges. The other functionals' energies are single points on those structures, with hybrids only where the slab has a gap. A lower pose or path may exist, and only a few sorts of first reaction were searched. On a layer those were up to three sorts at what is left of the surface, and one attack on the inhibitor.", "known_errors": "Such calculations failed our test of whether they predict a measured selectivity. A kinetic rule, which we fixed beforehand, turned their energies into a call of growth on one surface, on the other, or with no selectivity. It was right for 22 of 50 published cases (44%), where always saying “no selectivity” is right for 25. Of the 25 selective cases it got 6 and had 3 backwards, and it called 9 of the other 25 selective. Where all the functionals agreed it was right for 19 of 38. On 24 further cases it got 11, as does that same guess. This tests the slabs, the energies and that rule together, and says nothing of any one energy's accuracy. The simpler comparisons of rates that are given here weren't tested themselves, and neither they nor the methods' agreement should be read as a forecast of whether or where a film grows. Each surface is one small, ideal patch, which is taken to stay as it is. A rate is that of the most reactive site that was found, however scarce, so a face with few such sites can seem as reactive as one with many. Steps, grain boundaries, dirt, later reactions, the precursor's decomposition in the gas and the growth of nuclei are left out, so a ratio of first steps' rates isn't a film's selectivity. This method's transition states missed our check against measurements: r²SCAN+rVV10 put 18 of 19, mostly of small molecules on silicon and metals, lower against the gas than experiments do, and was off by 0.38 eV on average (76% of their mean size, or 3.7 decades in a rate at 250 °C), and rev-vdW-DF2 by 0.30 eV (59%). A second check judged r²SCAN+rVV10's mean errors by pass marks that we fixed beforehand. Its measurements are mostly of small molecules, and its desorptions mostly of weakly bound ones, near 200 K. The 55 free-energy barriers to desorption from metals were 22% off, mostly too high, which passes, but is no better than guessing one value for all (rev-vdW-DF2 was 30% off, mostly too low, and misses). Without Au and Ag r²SCAN+rVV10's error is 32%, which would miss. The 31 on bare oxides and graphite were 18% off, which passes (rev-vdW-DF2 was 29% off, and misses). The 20 prefactors of desorption were 1.5 decades off, mostly too high, which only just passes, but is no better than guessing one value for all. The 16 free-energy barriers to a first reaction on metals were 26% off, mostly too low, which misses (rev-vdW-DF2 was 26% off, mostly too low, and misses). The 14 free-energy barriers to a layer's decomposition on metals were 51% off, mostly too high, which misses, and is no better than guessing one value for all (rev-vdW-DF2 was 50% off, and misses). The worst was four times too high, in a perfect layer that left its fragments no free site, and 3 more layers gave no value. The 10 chances that a precursor reacts at a collision were 4.2 decades off, too high in 8, which misses, and is no better than guessing one value for all (rev-vdW-DF2 was 4.0 decades off, too high in 8, and misses). About half of those references are our estimates from the dose that saturates a face, whereas the calculation is for its best site. The 12 chances that H₂ or CH₄ reacts at a collision with a metal were 1.6 decades off, too high in 12, which passes (rev-vdW-DF2 was 1.0 decades off, too high in 10, and passes). The 43 full layers' densities were 27% off, which misses. On metals the outcome was right for 42 of 43 molecules that react on heating, and 18 of 27 that leave whole, which misses. Another 5 of its slowest cases hadn't ended. No rate was checked for a precursor of Mo, Ru or Hf, on a native oxide, or for any precursor on a layer. The SiO₂ slab isn't in its lowest form. The values here count from the slab as it was prepared, unless they say otherwise.", "definitions": "Energies are electronic ones, in eV, with no zero-point term. A binding energy, a top and a reaction energy count from the surface and the molecule apart, and are negative where they lie lower. A reaction's top is its highest saddle, or what stands in for one, and its products may lie higher still. Its barrier is that top above the whole molecule's bound state, as it's given. No barrier was searched between that state and the gas or a path's start, so the desorption barrier is taken as the binding's size. A reaction's values are those of the site where its path was followed, and its product may lie lower at another. A table of the fastest reaction's rates takes each method's own fastest at each temperature. But on a layer each reaction's way in from the gas was followed too, and gives the top where it's the harder step. A layer's loss counts from the intact layer, with any co-reactant apart. It's that of one of the better-held molecules, so a weaker one may go sooner, and the last ones later. A method that has no value for it is given r²SCAN+rVV10's in the fates. Those and the uptakes are a freshly dosed layer's, before any co-reactant. A star marks what is bound to the surface, and ·H a molecule or ligand that has taken up a hydrogen.", "rates": {"about": "Rates are by transition-state theory, from each named method's energies on r²SCAN+rVV10's structures, with a value for each temperature. The spread is the range of the methods' logarithms. rev-vdW-DF2 and optB88-vdW are close kin, so their agreement shows little. Gases are ideal, with their translation, rigid rotation, symmetry number and spin. Calculated vibrations are r²SCAN+rVV10's harmonic ones, of the whole molecule and of the surface's light atoms that it engages. A small imaginary one counts as real, and any under 50 cm⁻¹ is raised to that. Vibrations from the clean face are r²SCAN+rVV10's harmonic ones for the same sort of state without the inhibitor, so they leave out any entropy that crowding takes. Estimated vibrations come from a rule of ours, which turns a gas's rigid motions into soft vibrations and is fitted to calculated ones, so their prefactors are only typical ones. On 919 calculated states, most of them outside that fit, it misses the free energy's thermal part by 12% on average (about 13-fold in a rate at 280 °C), and by far more with bulky ligands, so it's shifted to match a like calculated state where there is one. Every site is taken to cover 0.2 nm², to match the calculated one, to ignore its neighbours and to trap each molecule that strikes it while it's empty. Desorption follows from that by detailed balance. “At once” marks a constant over kT/h, about 10¹³ s⁻¹, where this theory fails and no spread is given. A reaction's rate is how fast an unreacted site is converted for good, if that were its only reaction. A product can fall back until its by-product leaves, or until a further step uses it up, which is assumed to take a second. Only the time that a site spends unreacted is counted, so a rate can exceed that step's. A layer's group that leaves as a molecule counts as lost only once it's in the gas. An H atom that splits off an arriving molecule on a metal is assumed not to return. The rate includes the wait for a molecule, so it can't exceed the collisions, and methods that all reach that limit may still differ on the barrier. Tunnelling, other conformers and a weakly bound molecule's free gliding are left out, so the spread isn't the whole error. These are single steps on an ideal face, and not rates of growth.", "celsius": [250, 400, 550], "pressures_Pa": {"precursor": 10, "inhibitor": 100, "co-reactant": 100}}, "surfaces": {"Cu(111)": {"is": "bare Cu(111)", "work_function_eV": {"r²SCAN+rVV10": 4.93}}, "SiO₂": {"is": "amorphous SiO₂ with 4.1 OH per nm²", "note": "This is one patch of 1.5 nm² of one glass, whose sites differ from each other and from other patches'. It has strained small rings, and hollows about 5 Å deep.", "slab's_band_edges_from_the_vacuum_eV": {"r²SCAN+rVV10": {"highest_filled": -8.15, "lowest_empty": -1.93}, "HSE06-D3(BJ)": {"highest_filled": -9.09, "lowest_empty": -1.75}}}}, "precursor_on_the_clean_surfaces": {"Cu(111)": {"cell": "0.88 nm², 64 atoms before the gas, 4×4 k-points and 510 eV", "whole_molecule": {"held_by": "3 bonds between its Ti and the face's Cu and 9 bonds between its I and the face's Cu", "shortest_distances_Å": {"its Ti to the face's Cu": 2.45, "its I to the face's Cu": 2.67}, "its_most_stretched_bond": "Ti–I, by 16%", "bader_charge_of_the_bound_molecule_e": -0.41, "binding_energy_eV": {"r²SCAN+rVV10": -3.23, "rev-vdW-DF2": -2.26, "optB88-vdW": -2.21, "spread": "1.02 eV (32%)"}, "vibrations": "calculated", "desorption": {"log10_prefactor_per_second_at_400_C": 16.7, "log10_rate_constant_per_second": {"r²SCAN+rVV10": [-13.2, -6.5, -2.3], "rev-vdW-DF2": [-3.8, 0.8, 3.6], "optB88-vdW": [-3.3, 1.2, 4.0], "spread": [9.9, 7.7, 6.3]}}}, "fastest_reaction_by_r²SCAN+rVV10_at_400_C": {"equation": "TiI₄ → TiI₃* + I*", "doubts": ["Some of these results are doubtful; see the notes after them."], "sort": "scission of its Ti–I bond", "lengths_at_its_top_Å": {"Ti–I, parting": 3.94}, "bader_charge_of_the_gas's_atoms_at_its_end_e": -0.23, "barrier_eV": {"r²SCAN+rVV10": 0.19, "rev-vdW-DF2": 0.18, "optB88-vdW": 0.16, "spread": "0.03 eV (16%)"}, "top_eV": {"r²SCAN+rVV10": -3.04, "rev-vdW-DF2": -2.08, "optB88-vdW": -2.04, "spread": "1.00 eV (33%)"}, "reaction_energy_eV": {"r²SCAN+rVV10": -3.08, "rev-vdW-DF2": -2.32, "optB88-vdW": -2.29, "spread": "0.79 eV (26%)"}, "vibrations": "calculated", "log10_prefactor_per_second_at_400_C": 12.4, "notes_on_the_results": {"doubts": ["By r²SCAN+rVV10 at 400 °C its product mostly falls back, so its rate rests on the assumed further step, and would be higher if that is quicker, as when its parts move apart on the metal or one of them desorbs."]}}, "log10_rate_of_the_fastest_reaction_per_site_per_second": {"r²SCAN+rVV10": [-1.3, -1.0, -0.8], "rev-vdW-DF2": [0.7, 0.6, 0.3], "optB88-vdW": [1.0, 0.8, 0.3], "spread": [2.3, 1.8, 1.1]}}, "SiO₂": {"cell": "1.45 nm², 101 atoms before the gas, 1×1 k-points and 540 eV", "whole_molecule": {"held_by": "2 bonds between its Ti and the face's O and 1 hydrogen bond between its I and the face's H", "shortest_distances_Å": {"its Ti to the face's O": 2.2, "its I to the face's H": 2.68}, "its_most_stretched_bond": "Ti–I, by 7%", "bader_charge_of_the_bound_molecule_e": -0.02, "binding_energy_eV": {"r²SCAN+rVV10": -0.78, "rev-vdW-DF2": -0.57, "optB88-vdW": -0.82, "HSE06-D3(BJ)": -1.07, "ωB97M-V": -0.9, "spread": "0.50 eV (64%)"}, "vibrations": "calculated", "desorption": {"log10_prefactor_per_second_at_400_C": 18.0, "log10_rate_constant_per_second": {"r²SCAN+rVV10": [11.6, 13.0, "at once"], "rev-vdW-DF2": ["at once", "at once", "at once"], "optB88-vdW": [11.1, 12.7, "at once"], "HSE06-D3(BJ)": [8.8, 10.9, 12.1], "ωB97M-V": [10.4, 12.1, 13.2]}}}, "fastest_reaction_by_r²SCAN+rVV10_at_400_C": {"equation": "O–H* + TiI₄ → O–TiI₃* + HI", "sort": "exchange of its I with the face's O–H", "lengths_at_its_top_Å": {"O–H, parting": 1.11, "H–I, forming": 2.01, "Ti–O, forming": 1.94}, "barrier_eV": {"r²SCAN+rVV10": 0.43, "rev-vdW-DF2": 0.28, "optB88-vdW": 0.31, "HSE06-D3(BJ)": 0.44, "ωB97M-V": 0.6, "spread": "0.32 eV (74%)"}, "top_eV": {"r²SCAN+rVV10": -0.35, "rev-vdW-DF2": -0.28, "optB88-vdW": -0.51, "HSE06-D3(BJ)": -0.63, "ωB97M-V": -0.3, "spread": "0.35 eV (100%)"}, "reaction_energy_with_the_by_product_in_the_gas_eV": {"r²SCAN+rVV10": -0.48, "rev-vdW-DF2": -0.46, "optB88-vdW": -0.64, "HSE06-D3(BJ)": -0.74, "ωB97M-V": -0.68, "spread": "0.28 eV (58%)"}, "desorption_barrier_of_the_by_product_eV": {"r²SCAN+rVV10": 0.24, "rev-vdW-DF2": 0.22, "optB88-vdW": 0.32, "HSE06-D3(BJ)": 0.34, "ωB97M-V": 0.26, "spread": "0.12 eV (50%)"}, "vibrations": "calculated", "log10_prefactor_per_second_at_400_C": 12.3, "notes_on_the_results": {"doubts": ["A path with a saddle 0.10 eV lower was passed over, for its poorer product or its other stages."]}}, "log10_rate_of_the_fastest_reaction_per_site_per_second": {"r²SCAN+rVV10": [1.4, 0.6, 0.2], "rev-vdW-DF2": [0.8, 0.1, -0.2], "optB88-vdW": [2.9, 1.8, 1.2], "HSE06-D3(BJ)": [3.8, 2.7, 1.9], "ωB97M-V": [0.9, 0.2, -0.1], "spread": [3.0, 2.6, 2.1]}}}, "inhibitor_on_the_clean_surfaces": {"Cu(111)": {"cell": "0.88 nm², 64 atoms before the gas, 4×4 k-points and 510 eV", "whole_molecule": {"held_by": "no bond or hydrogen bond, going by distances", "shortest_distances_Å": {"its N to the face's Cu": 2.36}, "its_most_stretched_bond": "Si–N, by 4%", "bader_charge_of_the_bound_molecule_e": 0.0, "binding_energy_eV": {"r²SCAN+rVV10": -0.93, "rev-vdW-DF2": -0.66, "optB88-vdW": -0.81, "spread": "0.27 eV (29%)"}, "vibrations": "calculated", "desorption": {"log10_prefactor_per_second_at_400_C": 17.7, "log10_rate_constant_per_second": {"r²SCAN+rVV10": [9.7, 11.5, 12.6], "rev-vdW-DF2": [12.4, "at once", "at once"], "optB88-vdW": [10.9, 12.5, "at once"], "spread": [2.7, null, null]}}}, "fastest_reaction_by_r²SCAN+rVV10_at_400_C": {"equation": "SiMe₃(NMe₂) → C₅H₁₄NSi* + H*, by C–H scission", "doubts": ["Some of these results are doubtful; see the notes after them."], "sort": "scission of one of its C–H bonds", "lengths_at_its_top_Å": {"C–H, parting": 2.1}, "bader_charge_of_the_gas's_atoms_at_its_end_e": -0.26, "barrier_eV": {"r²SCAN+rVV10": 0.96, "rev-vdW-DF2": 0.87, "optB88-vdW": 0.94, "spread": "0.09 eV (9%)"}, "top_eV": {"r²SCAN+rVV10": 0.03, "rev-vdW-DF2": 0.21, "optB88-vdW": 0.13, "spread": "0.18 eV"}, "reaction_energy_eV": {"r²SCAN+rVV10": -0.37, "rev-vdW-DF2": -0.09, "optB88-vdW": -0.17, "spread": "0.28 eV (76%)"}, "vibrations": "calculated", "log10_prefactor_per_second_at_400_C": 13.3, "notes_on_the_results": {"doubts": ["By r²SCAN+rVV10 at 400 °C its H could return within a second, so its rate holds only if that H is carried off."]}}, "log10_rate_of_the_fastest_reaction_per_site_per_second": {"r²SCAN+rVV10": [0.7, 0.7, 0.7], "rev-vdW-DF2": [-1.0, -0.7, -0.4], "optB88-vdW": [-0.2, -0.1, 0.1], "spread": [1.7, 1.4, 1.1]}, "other_reactions": [{"equation": "SiMe₃(NMe₂) → SiMe₃* + NMe₂*", "r²SCAN+rVV10": {"top_eV": 0.87, "reaction_energy_eV": -0.45}, "notes_on_the_results": {"doubts": ["At 400 °C its product mostly falls back."]}}]}, "SiO₂": {"cell": "1.45 nm², 101 atoms before the gas, 1×1 k-points and 540 eV", "whole_molecule": {"held_by": "1 hydrogen bond between its N and the face's H", "shortest_distances_Å": {"its N to the face's H": 1.61}, "its_most_stretched_bond": "Si–N, by 3%", "bader_charge_of_the_bound_molecule_e": 0.12, "binding_energy_eV": {"r²SCAN+rVV10": -1.08, "rev-vdW-DF2": -1.06, "optB88-vdW": -1.3, "HSE06-D3(BJ)": -1.18, "ωB97M-V": -1.06, "spread": "0.24 eV (22%)"}, "vibrations": "calculated", "desorption": {"log10_prefactor_per_second_at_400_C": 18.2, "log10_rate_constant_per_second": {"r²SCAN+rVV10": [8.8, 10.9, 12.2], "rev-vdW-DF2": [9.0, 11.1, 12.4], "optB88-vdW": [6.7, 9.3, 10.9], "HSE06-D3(BJ)": [7.9, 10.2, 11.7], "ωB97M-V": [9.1, 11.1, 12.4], "spread": [2.4, 1.8, 1.5]}}}, "fastest_reaction_by_r²SCAN+rVV10_at_400_C": {"equation": "O–H* + SiMe₃(NMe₂) → O–SiMe₃* + HNMe₂", "doubts": ["Some of these results are doubtful; see the notes after them."], "sort": "exchange of its NMe₂ with the face's O–H", "lengths_at_its_top_Å": {"O–H, parting": 2.16, "H–N, forming": 1.02, "Si–O, forming": 1.93}, "barrier_eV": {"r²SCAN+rVV10": 0.45, "rev-vdW-DF2": 0.48, "optB88-vdW": 0.43, "HSE06-D3(BJ)": 0.54, "ωB97M-V": 0.38, "spread": "0.16 eV (36%)"}, "top_eV": {"r²SCAN+rVV10": -0.64, "rev-vdW-DF2": -0.59, "optB88-vdW": -0.87, "HSE06-D3(BJ)": -0.64, "ωB97M-V": -0.68, "spread": "0.28 eV (44%)"}, "reaction_energy_with_the_by_product_in_the_gas_eV": {"r²SCAN+rVV10": -0.99, "rev-vdW-DF2": -0.92, "optB88-vdW": -1.02, "HSE06-D3(BJ)": -1.01, "ωB97M-V": -1.0, "spread": "0.10 eV (10%)"}, "desorption_barrier_of_the_by_product_eV": {"r²SCAN+rVV10": 0.51, "rev-vdW-DF2": 0.47, "optB88-vdW": 0.66, "HSE06-D3(BJ)": 0.54, "ωB97M-V": 0.54, "spread": "0.19 eV (37%)"}, "vibrations": "calculated", "log10_prefactor_per_second_at_400_C": 12.1, "notes_on_the_results": {"doubts": ["An approximate top stands in for its transition state, so its rate is rough.", "Its top is a saddle that a separate search of ours found, and wasn't converged again here."]}}, "log10_rate_of_the_fastest_reaction_per_site_per_second": {"r²SCAN+rVV10": [3.3, 2.4, 1.7], "rev-vdW-DF2": [2.8, 2.0, 1.4], "optB88-vdW": [5.1, 4.1, 3.2], "HSE06-D3(BJ)": [3.3, 2.3, 1.7], "ωB97M-V": [3.7, 2.6, 2.0], "spread": [2.3, 2.1, 1.8]}}}, "inhibitor_layers": {"Cu(111)": {"form": "a layer of SiC₅H₁₄N from SiMe₃(NMe₂), held by C–Cu bonds (SiMe₃(NMe₂) → SiC₅H₁₄N* + ½ H₂)", "height_Å": 6.2, "bonds_to_the_face": {"C–Cu": {"for_each_molecule": 1.5, "mean_Å": 2.17}, "N–Cu": {"for_each_molecule": 0.2, "mean_Å": 2.19}}, "share_of_the_face_hidden_from_above": 0.98, "widest_opening_from_above_Å": 0.5, "widest_opening_with_one_missing_Å": 5.2, "energy_of_adding_the_first_eV": {"r²SCAN+rVV10": -0.1, "rev-vdW-DF2": 0.21, "optB88-vdW": 0.15, "spread": "0.31 eV (310%)"}, "notes_on_the_results": {"doubts": ["By r²SCAN+rVV10 this form wouldn't be taken up in 100 s at 100 Pa and then stay for a second, between 100 and 300 °C, so the layer may not form.", "At 200 °C, with the inhibitor at 100 Pa and what it gives off at 0.1 Pa, this layer's free energy is about 2.2 eV a cell above that of the clean face, by r²SCAN+rVV10 and a lone molecule's thermal terms. So it would fill only with more of the inhibitor, or less of that gas."]}}, "SiO₂": {"form": "a layer of SiC₃H₉ from SiMe₃(NMe₂), held by Si–O bonds, in place of some of the face's H (SiMe₃(NMe₂) + H* → SiC₃H₉* + C₂H₇N)", "molecules_in_the_cell": 4, "molecules_per_nm2": 2.8, "height_Å": 3.1, "bonds_to_the_face": {"Si–O": {"for_each_molecule": 1.0, "mean_Å": 1.67}}, "share_of_the_face_hidden_from_above": 0.79, "widest_opening_from_above_Å": 3.2, "widest_opening_with_one_missing_Å": 5.1, "face's_protons_left_in_the_cell": {"O–H": 2}, "energy_of_adding_the_first_eV": {"r²SCAN+rVV10": -1.06, "rev-vdW-DF2": -0.97, "optB88-vdW": -1.11, "HSE06-D3(BJ)": -1.12, "ωB97M-V": -1.06, "spread": "0.15 eV (14%)"}, "loss_by_heat": {"equation": "C₃H₉OSi* + H* → C₃H₁₀OSi", "doubts": ["Some of these results are doubtful; see the notes after them."], "top_eV": {"r²SCAN+rVV10": 1.49, "rev-vdW-DF2": 1.39, "optB88-vdW": 1.46, "HSE06-D3(BJ)": 1.59, "ωB97M-V": 1.52, "spread": "0.20 eV (13%)"}, "reaction_energy_with_the_by_product_in_the_gas_eV": {"r²SCAN+rVV10": 2.16, "rev-vdW-DF2": 1.95, "optB88-vdW": 2.21, "HSE06-D3(BJ)": 2.31, "ωB97M-V": 2.17, "spread": "0.36 eV (17%)"}, "vibrations": "calculated and estimated", "log10_rate_per_molecule_per_second": {"r²SCAN+rVV10": [-1.4, 2.0, 4.1], "rev-vdW-DF2": [-0.4, 2.7, 4.7], "optB88-vdW": [-1.5, 2.2, 4.3], "HSE06-D3(BJ)": [-2.5, 1.3, 3.5], "ωB97M-V": [-1.7, 1.8, 3.9], "spread": [2.1, 1.4, 1.2]}, "notes_on_the_results": {"doubts": ["Its top has no imaginary vibration among the atoms that were moved, so it's very flat, or needs more of the face to move.", "A path with a saddle 0.28 eV lower was passed over, for its poorer product or its other stages.", "The step C₃H₉OSi* + H* → C₃H₁₀OSi uses up a cell's 2 remaining acidic H, so by itself it can take at most 2 of its 4 molecules, and only thins the layer.", "The layer is crowded, in that its weakest molecule gains 0.4 eV less than a lone one in r²SCAN+rVV10. Any one molecule's loss can relieve that, so a fast loss may only thin the layer."]}}, "loss_by_NH₃": {"equation": "C₃H₉Si* + NH₃ → C₃H₁₁NSi + H*", "doubts": ["Some of these results are doubtful; see the notes after them."], "top_eV": {"rev-vdW-DF2": 0.88, "optB88-vdW": 0.89, "HSE06-D3(BJ)": 0.94, "ωB97M-V": 0.94}, "reaction_energy_with_the_by_product_in_the_gas_eV": {"rev-vdW-DF2": 1.04, "optB88-vdW": 1.29, "HSE06-D3(BJ)": 1.15, "ωB97M-V": 1.1}, "vibrations": "calculated", "log10_rate_per_molecule_per_second": {"optB88-vdW": [-8.4, -6.3, -4.9], "HSE06-D3(BJ)": [-8.9, -6.7, -5.2], "ωB97M-V": [-8.9, -6.6, -5.2]}, "notes_on_the_results": {"doubts": ["The layer is crowded, in that its weakest molecule gains 0.4 eV less than a lone one in r²SCAN+rVV10. Any one molecule's loss can relieve that, so a fast loss may only thin the layer."]}}}}, "precursor_on_a_full_layer": {"Cu(111)": "It wasn't calculated, since this layer isn't shown to stay at any of these temperatures, by any of the methods.", "SiO₂": {"note": "These take the layer as given, though r²SCAN+rVV10 doesn't show it to stay at 400 or 550 °C.", "cell": "1.45 nm², with 149 atoms in the slab and its layer, 1×1 k-points and a cutoff of 540 eV", "whole_molecule": {"held_by": "no bond or hydrogen bond, going by distances", "shortest_distances_Å": {"its I to an inhibitor's H": 3.2}, "height_of_its_Ti_above_the_undisturbed_layer's_highest_heavy_atom_Å": 2.5, "bader_charge_of_the_bound_molecule_e": 0.03, "binding_energy_eV": {"r²SCAN+rVV10": -0.47, "rev-vdW-DF2": -0.42, "optB88-vdW": -0.64, "HSE06-D3(BJ)": -0.7, "ωB97M-V": -0.56, "spread": "0.28 eV (60%)"}, "vibrations": "estimated", "desorption": {"log10_rate_constant_per_second": {"r²SCAN+rVV10": ["at once", "at once", "at once"], "rev-vdW-DF2": ["at once", "at once", "at once"], "optB88-vdW": [12.6, "at once", "at once"], "HSE06-D3(BJ)": [12.0, "at once", "at once"], "ωB97M-V": ["at once", "at once", "at once"]}}}, "fastest_reaction_by_r²SCAN+rVV10_at_400_C": {"equation": "O–H* + TiI₄ → O–TiI₃* + HI", "sort": "exchange of its I with the face's O–H", "lengths_at_its_top_Å": {"O–H, parting": 1.12, "H–I, forming": 1.93, "Ti–O, forming": 1.99}, "barrier_eV": {"r²SCAN+rVV10": 2.43, "rev-vdW-DF2": 2.58, "optB88-vdW": 2.47, "HSE06-D3(BJ)": 2.33, "ωB97M-V": 2.27, "spread": "0.31 eV (13%)"}, "top_eV": {"r²SCAN+rVV10": 1.96, "rev-vdW-DF2": 2.16, "optB88-vdW": 1.83, "HSE06-D3(BJ)": 1.62, "ωB97M-V": 1.71, "spread": "0.54 eV (28%)"}, "reaction_energy_with_the_by_product_in_the_gas_eV": {"r²SCAN+rVV10": 1.48, "rev-vdW-DF2": 1.59, "optB88-vdW": 1.32, "HSE06-D3(BJ)": 1.24, "ωB97M-V": 1.07, "spread": "0.52 eV (35%)"}, "desorption_barrier_of_the_by_product_eV": "The products lie under 0.1 eV higher apart than where the path ended, which may be a strained state.", "vibrations": "from the clean face and estimated", "log10_prefactor_per_second_at_400_C": 11.7}, "log10_rate_of_the_fastest_reaction_per_site_per_second": {"r²SCAN+rVV10": [-20.9, -16.7, -14.0], "rev-vdW-DF2": [-22.4, -17.9, -14.9], "optB88-vdW": [-19.1, -15.3, -12.9], "HSE06-D3(BJ)": [-17.6, -14.1, -11.9], "ωB97M-V": [-18.1, -14.6, -12.3], "spread": [4.8, 3.8, 3.0]}, "other_reactions": [{"equation": "O–[C₃H₉Si]* + TiI₄ → O–TiI₃* + [C₃H₉Si]I, where the inhibitor's group is in square brackets", "r²SCAN+rVV10": {"top_eV": 1.98, "reaction_energy_with_the_by_product_in_the_gas_eV": -0.05}}]}}, "precursor_on_a_layer_with_one_molecule_missing": {"Cu(111)": "It wasn't calculated, since this layer isn't shown to stay at any of these temperatures, by any of the methods.", "SiO₂": {"note": "These take the layer as given, though r²SCAN+rVV10 doesn't show it to stay at 400 or 550 °C.", "cell": "1.45 nm², with 137 atoms in the slab and its layer, 1×1 k-points and a cutoff of 540 eV", "whole_molecule": {"held_by": "no bond or hydrogen bond, going by distances", "shortest_distances_Å": {"its I to the face's Si": 3.94}, "height_of_its_Ti_above_the_undisturbed_layer's_highest_heavy_atom_Å": 1.5, "bader_charge_of_the_bound_molecule_e": 0.05, "binding_energy_eV": {"r²SCAN+rVV10": -0.56, "rev-vdW-DF2": -0.51, "optB88-vdW": -0.77, "HSE06-D3(BJ)": -0.82, "ωB97M-V": -0.66, "spread": "0.31 eV (55%)"}, "vibrations": "estimated", "desorption": {"log10_rate_constant_per_second": {"r²SCAN+rVV10": ["at once", "at once", "at once"], "rev-vdW-DF2": ["at once", "at once", "at once"], "optB88-vdW": [11.3, 12.7, "at once"], "HSE06-D3(BJ)": [10.8, 12.3, 13.2], "ωB97M-V": [12.3, "at once", "at once"]}}}, "fastest_reaction_by_r²SCAN+rVV10_at_400_C": {"equation": "O–H* + TiI₄ → O–TiI₃* + HI", "sort": "exchange of its I with the face's O–H", "lengths_at_its_top_Å": {"O–H, parting": 1.26, "H–I, forming": 1.88, "Ti–O, forming": 1.98}, "barrier_eV": {"r²SCAN+rVV10": 0.9, "rev-vdW-DF2": 1.0, "optB88-vdW": 0.93, "HSE06-D3(BJ)": 0.89, "ωB97M-V": 0.88, "spread": "0.12 eV (13%)"}, "top_eV": {"r²SCAN+rVV10": 0.34, "rev-vdW-DF2": 0.49, "optB88-vdW": 0.16, "HSE06-D3(BJ)": 0.07, "ωB97M-V": 0.21, "spread": "0.42 eV (124%)"}, "reaction_energy_with_the_by_product_in_the_gas_eV": {"r²SCAN+rVV10": 0.19, "rev-vdW-DF2": 0.25, "optB88-vdW": 0.01, "HSE06-D3(BJ)": -0.04, "ωB97M-V": -0.09, "spread": "0.34 eV (179%)"}, "desorption_barrier_of_the_by_product_eV": {"r²SCAN+rVV10": 0.16, "rev-vdW-DF2": 0.07, "optB88-vdW": 0.2, "HSE06-D3(BJ)": 0.27, "ωB97M-V": 0.23, "spread": "0.20 eV (125%)"}, "vibrations": "calculated and from the clean face and estimated", "log10_prefactor_per_second_at_400_C": 12.9}, "log10_rate_of_the_fastest_reaction_per_site_per_second": {"r²SCAN+rVV10": [-3.6, -3.0, -2.5], "rev-vdW-DF2": [-5.0, -4.1, -3.5], "optB88-vdW": [-1.8, -1.6, -1.4], "HSE06-D3(BJ)": [-1.0, -1.0, -0.9], "ωB97M-V": [-2.4, -2.1, -1.8], "spread": [4.0, 3.1, 2.6]}, "other_reactions": [{"equation": "O–[C₃H₉Si]* + TiI₄ → O–TiI₃* + [C₃H₉Si]I, where the inhibitor's group is in square brackets", "r²SCAN+rVV10": {"top_eV": 1.64, "reaction_energy_with_the_by_product_in_the_gas_eV": -0.03}}]}}, "comparison": {"about": "These are calculated steps on ideal slabs, and no forecast of whether or where a film grows, even where the methods agree. A rule that we built on such steps called 22 of 50 published cases of selective deposition rightly (44%), where always saying “no selectivity” gets 25. What follows comes from the same states as the rates above. The precursor's uptake is how often an empty site gains it for at least a second. Where the bound molecule stays that long, every collision is assumed to count, less any that a calculated saddle before that state turns back. Otherwise it's the collisions times the chance of its likeliest reaction that leaves its central atom there. It has a range where a product can fall back or carry that atom off, or where the whole molecule, if it ignored its neighbours, would fill most sites but leaves within a second, as the further step that uses that state up takes a second or no time. Where r²SCAN+rVV10 has a by-product leave within that second, its calculated exit is the further step, and gives no range. By our own criterion the inhibitor stays where a lone molecule takes the layer's form within 100 s at 100 Pa, and then can't return to the gas within a second. A form that loses an H to a metal, or an acidic one to a bare metallic nitride's N or a metal's adsorbed O (whose hop to the metal is assumed), stays instead unless it's over 0.2 eV uphill in free energy, with that H adsorbed or gone as H₂ at 0.1 Pa, and always where we lack the H's energy. The layer is then taken to be complete, unless heat removes one of its molecules, or takes one over the top of a scission on a metal (other than a β hydrogen's), within a second, which may only thin it, and the precursor then has no rate. Nor has it where a form that wouldn't last crosses such a top, or loses one of two fragments other than H, sooner than it returns to the gas. Otherwise, where no form stays the surface is taken to be clean, though a few molecules may still break there, and where only another form does, whose layer wasn't calculated, the precursor has no rate. A layer is full by our own cut-off on what a further molecule gains, and a missing molecule's site is as it was before the inhibitor came. Further bonds, cross-links and reactions of a molecule's leftover ligands are left out, and only a few sorts of loss were searched. A form that has given off a by-product is assumed not to return, though on a hydroxylated oxide it might, by taking a neighbouring OH's proton.", "the_inhibitor's_fate": {"Cu(111)": {"r²SCAN+rVV10": ["doesn't stay", "doesn't stay", "doesn't stay"], "rev-vdW-DF2": ["doesn't stay", "doesn't stay", "doesn't stay"], "optB88-vdW": ["doesn't stay", "doesn't stay", "doesn't stay"]}, "SiO₂": {"r²SCAN+rVV10": ["stays", "is thinned by heat", "is thinned by heat"], "rev-vdW-DF2": ["stays", "is thinned by heat", "is thinned by heat"], "optB88-vdW": ["stays", "is thinned by heat", "is thinned by heat"], "HSE06-D3(BJ)": ["stays", "is thinned by heat", "is thinned by heat"], "ωB97M-V": ["stays", "is thinned by heat", "is thinned by heat"]}}, "log10_of_the_precursor's_uptake_on_Cu(111)_over_that_on_SiO₂": {"without the inhibitor": {"r²SCAN+rVV10": [2.6, 3.3, 3.7], "rev-vdW-DF2": [3.2, 3.4, "1.0 to 4.1"], "optB88-vdW": [1.1, 1.6, "-0.6 to 2.7"], "spread": [2.1, 1.8, 4.3]}}, "at_400_C": {"the inhibitor": "By r²SCAN+rVV10, on Cu(111) the inhibitor doesn't stay, and on SiO₂ it is thinned by heat. On SiO₂ the inhibitor's own barrier is rough, as its top is no saddle. On SiO₂ heat removes a better-held molecule of the layer in very roughly 10^-2 s (C₃H₉OSi* + H* → C₃H₁₀OSi, +2.2 eV), but that uses up the acidic H, and so only thins it. What that leaves can differ from the calculated gap.", "without the inhibitor": "By r²SCAN+rVV10, on Cu(111) the precursor binds by 3.2 eV and stays, and is assumed to be taken up at every collision, which is an upper limit, as any barrier on its way in is left out. On SiO₂ the precursor is taken up by reacting (O–H* + TiI₄ → O–TiI₃* + HI), at about 10^1 s⁻¹. On SiO₂ that reaction may have an easier way than the one that is given, so the rate may be too low. Its calculated uptake is at least tenfold faster on Cu(111) by all 3 methods. It's over 1 s⁻¹ on both by all 3 methods."}}, "run_times": {"about": "Measured hours of all the calculations that this pair draws on, most of which other records share. A card is a GPU.", "programs": ["dft", "dft", "PET-MAD-S 1.6.0", "simple-dftd3 1.7"], "r²SCAN+rVV10": {"core_hours": 1392.85}, "rev-vdW-DF2": {"core_hours": 63.32}, "optB88-vdW": {"core_hours": 61.21}, "HSE06-D3(BJ)": {"core_hours": 40.87, "card_hours": 0.13}, "ωB97M-V": {"core_hours": 86.09, "card_hours": 0.23}, "searches, and other runs": {"core_hours": 367.3, "card_hours": 0.16}}}